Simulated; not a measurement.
{"material": "amorphous Si₃₈H₃₅C₂₇ at 2.136 g/cm³", "nominal_atomic_percent": {"C": 27.0, "H": 35.0, "Si": 38.0}, "how_its_cells_were_made": "Learned potentials (NEPs) cooled 6 melts of about 132 atoms (starting temperature 3200 to 3700 K) at 7.1 to 32 K/ps, at the stated density. Of several coolings of each, the amorphous one of lowest energy was annealed by the learned potential PET-MAD. The amorphous ones were 1 from NEP89 and 5 from the NEP fitted to PBEsol. VASP, in r²SCAN+rVV10 without spin, then relaxed each glass's atoms at 0 K. Springs hindered gas molecules from forming while it was hot. The density is an input. So fast a quench leaves far more dangling bonds than a real film has, and the composition may really crystallise or unmix.", "caution": "Some of these results are doubtful; see the notes after them.", "cells": 6, "density": {"method": "It's an input.", "g_per_cm3": 2.14}, "pressure": {"method": "The static pressure at that density, in r²SCAN+rVV10 by our DFT code.", "known_error": "It was within 1.5 GPa of VASP's in 19 films. It depends on the quench, and isn't a prediction of a deposited film's stress.", "gpa": -0.3}, "thermal_conductivity": {"method": "Calculated by the harmonic theory of Allen and Feldman, in r²SCAN+rVV10 without spin, by our plane-wave PAW DFT code. That relaxed each cell's atoms again at its volume, to 0.003 eV/Å, and found its force constants by perturbation theory, at 500 eV and the k-point (¼, ¼, ¼). They were interpolated to 4×4×4 wavevectors, with the long-ranged forces of the Born charges. Those forces are left out in cells 4 and 5, where the filled and empty levels at that k-point, which may be a defect's, lie within 0.5 eV, and the levels there are smeared by 0.05 eV. A mode's diffusivity sums its couplings to the others by the heat flux, and we gave that sum's delta function a Gaussian's standard deviation of 1.6 to 1.7 meV, which is four spacings of the lower half of the modes. The modes have Bose–Einstein statistics, and the structure is frozen at every temperature. Anharmonicity, the long free paths of sound waves, any electrons' heat and a film's interfaces are left out.", "known_error": "It failed its check, and can read far too low. For 17 films of silicon nitride, silicon and carbon at room temperature, it gave a median 0.7 of the measured value, and 0.4 to 1.0 for eight in ten. It told them apart no better than one constant does. Hydrogenated silicon came out at a third of the measured value, and a bulk diamond-like carbon at under a tenth. Three carbon films read 0.8 to 1.5 at room temperature, and 0.4 to 0.9 at 100 K.", "numerical_tests": "In tests on ten networks' cells, more k-points moved the value at 300 K by 1% or less, and the Born charges' forces by up to 3%. Twice the atoms raised silicon's by 11%. VASP's force constants, with our own sum, agreed within about 1% in one cell.", "cautions": ["Some of these results are doubtful; see the notes after them."], "at_300_k_w_per_m_k": 0.723, "its_standard_error_over_the_cells": 0.01, "by_cell_at_300_k_w_per_m_k": {"1": 0.738, "2": 0.734, "3": 0.766, "4": 0.662, "5": 0.703, "6": 0.736}, "thermal_diffusivity_at_300_k_mm2_per_s": 0.387, "by_temperature_w_per_m_k": {"100 K": 0.325, "150 K": 0.475, "200 K": 0.583, "250 K": 0.663, "300 K": 0.723, "400 K": 0.804, "500 K": 0.852, "600 K": 0.883}, "notes_on_the_results": {"cautions": ["In every cell, halving or doubling the Gaussian changes the value at 100 K by 11 to 19%."]}}, "minimum_thermal_conductivity": {"method": "Cahill and Pohl's formula, for comparison, with the speeds of sound from Voigt's averages of VASP's r²SCAN+rVV10 elastic constants. For those a learned potential proposed how the ions follow a strain.", "known_error": "For 17 films, the value at 300 K was a median 0.75 of the measured one, and 0.55 to 1.5 for eight in ten. It told them apart no better than one constant does.", "longitudinal_and_transverse_speeds_km_per_s": [7.63, 4.61], "at_300_k_w_per_m_k": 1.4, "at_high_temperature_w_per_m_k": 1.9}, "thermodynamics": {"method": "Our harmonic sums over the same r²SCAN+rVV10 modes of our DFT code, at constant volume.", "known_error": "They weren't checked against measurements. They leave out anharmonicity, expansion, the glass transition and the configurational entropy.", "heat_capacity_j_per_g_k": {"100 K": 0.229, "150 K": 0.411, "200 K": 0.584, "250 K": 0.741, "300 K": 0.876, "400 K": 1.08, "500 K": 1.22, "600 K": 1.32}, "vibrational_entropy_at_300_k_j_per_k_and_mole_of_atoms": 9.7, "zero_point_energy_mev_per_atom": 145.0}, "vibrations": {"method": "Our sums over the same harmonic r²SCAN+rVV10 modes and Allen–Feldman diffusivities of our DFT code, with the cells pooled. A participation ratio is 1 where all atoms share a mode's energy equally.", "known_error": "They weren't checked against measurements. In four cells of various glasses, VASP's wavenumbers agreed within about 5 cm⁻¹ (root mean square). So small a cell describes the lowest band poorly, and overstates a localised mode's participation ratio.", "columns": ["per cent of the modes", "their mean diffusivity in mm²/s", "per cent of the conductivity at 300 K", "their mean participation ratio at Γ", "per cent of the infrared intensity at Γ, by the Born charges of cells 1, 2, 3 and 6"], "by_wavenumber_per_cm": {"0 to 200": [9.0, 0.832, 37.6, 0.24, 0.6], "200 to 400": [21.1, 0.448, 41.4, 0.31, 1.9], "400 to 600": [15.4, 0.215, 11.2, 0.26, 5.6], "600 to 800": [20.2, 0.144, 6.1, 0.22, 48.3], "800 to 1000": [18.8, 0.139, 3.7, 0.17, 28.5], "1000 to 1200": [2.3, 0.017, 0.0, 0.03, 1.5], "1200 to 1400": [0.8, 0.005, 0.0, 0.03, 0.2], "1400 to 1600": [0.6, 0.019, 0.0, 0.06, 0.0], "1600 to 1800": [0.2, 0.021, 0.0, 0.01, 2.1], "1800 to 2000": [0.1, 0.006, 0.0, 0.01, 0.8], "2000 to 2200": [3.8, 0.006, 0.0, 0.02, 5.9], "2200 to 2400": [5.5, 0.008, 0.0, 0.02, 4.5], "2800 to 3000": [0.6, 0.002, 0.0, 0.02, 0.0], "3000 to 3200": [1.4, 0.001, 0.0, 0.01, 0.0]}}, "dielectric_response": {"method": "Perturbation theory in r²SCAN+rVV10 by our DFT code, on a shifted 2×2×2 mesh, with the ions' part from the harmonic modes at Γ. One soft mode can dominate that part in a cell, so these are medians over cells 1, 2, 3 and 6.", "known_error": "These weren't checked against measurements, and defect levels in a quenched cell's gap can inflate them. In 16 cells the electronic constant was a median 7% above that of a method in VASP, and the static one 11%.", "electronic_dielectric_constant": 5.67, "static_dielectric_constant": 8.38, "mean_born_charges_e": {"C": -2.4, "H": -0.48, "Si": 2.14}}, "notes_on_the_results": {"caution": ["Some or all of this glass's cells have partly unmixed, into domains about as wide as a cell. So the values can depend on the cell's size, and needn't be a uniform glass's."]}, "run_times": ["r²SCAN+rVV10 relaxation, perturbation theory with a field and Allen–Feldman sums in our DFT code, 4 runs (131 to 132 atoms): 872 to 931 s each on 16 vCPUs (AMD EPYC).", "r²SCAN+rVV10 relaxation, perturbation theory and Allen–Feldman sums in our DFT code, 2 runs (131 to 132 atoms): 794 to 795 s each on 16 vCPUs (AMD EPYC)."]}